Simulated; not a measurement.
{"formula": "NiRhP", "space_group": "P4/nmm", "property": "electron–phonon coupling and superconductivity", "method": {"name": "Harmonic phonons and their coupling to the electrons by linear response in r²SCAN, without spin–orbit coupling, and then the isotropic Eliashberg equations, with an assumed μ* of 0.13, the conventional value (arXiv:cond-mat/9604124), which we take at the phonons' root mean square energy", "program": "dft", "known_error": "In our tests on 39 superconductors it gave 0.3 to 5.5 times the measured transition temperature, and typically 1.3 times, on 20 its λ was typically 1.5 times the value inferred from experiment, and a few metals that hardly superconduct, or don't, got transitions of up to 12 K."}, "notes": ["The mesh of phonons stands for a supercell 12 Å wide. The electrons' smearing of 0.4 eV, with which the phonons were calculated, can hide a weak charge-density wave. For the sums over the Fermi surface, the phonons and their coupling were interpolated onto a much denser mesh.", "A transition temperature of zero means that none was found down to 0.1 K."], "caution": "Some of these results are doubtful; see the notes after them.", "structure": {"origin_choice": 2, "cell": {"a": 3.491, "c": 5.833}, "sites": [["Ni", "2a", 0.75, 0.25, 0], ["Rh", "2c", 0.25, 0.25, 0.3682], ["P", "2c", 0.25, 0.25, 0.753]], "relaxed_in": "r²SCAN", "starting_structure": "a calculated one from the Materials Project"}, "values": {"electron_phonon_coupling_lambda": 0.16, "lambda_by_the_element_that_moves": {"Ni": 0.04, "Rh": 0.09, "P": 0.03}, "three_lowest_branches_share_of_lambda_percent": 47, "most_strongly_coupled_share_of_the_zone_that_gives_half_of_lambda_percent": 21, "superconducting_temperature_K": 0.0, "superconducting_temperature_at_other_mu_star_K": {"0.10": 0, "0.16": 0}, "superconducting_temperature_anisotropic_K": 0.0, "sommerfeld_coefficient_with_phonon_enhancement_mJ_per_K2_per_mol_of_formula_units": 0.96, "states_of_both_spins_at_fermi_level_per_eV_per_atom": 0.12, "plasma_energy_eV": 3.2, "root_mean_square_fermi_speed_1e6_m_per_s": 0.63, "coupling_weighted_logarithmic_mean_phonon_energy_meV": 16, "coupling_weighted_root_mean_square_phonon_energy_meV": 23, "lambda_times_mean_square_phonon_energy_meV2": 84, "phonon_energy_below_which_half_of_lambda_lies_meV": 15, "highest_phonon_energy_meV": 60}, "ground_state": {"method": "r²SCAN", "program": "dft", "energy_above_hull_meV_per_atom": 0, "magnetic_order": "none"}, "notes_on_the_results": {"notes": ["With an eighth of the points on the mesh for the Fermi surface, λ comes out 2% lower. The full mesh's density of states is within 3% of the converged one. The phonons' own mesh wasn't refined. At q = (0, 0, 0.5), q = (0.5, 0, 0), q = (0.5, 0, 0.5) and q = (0.5, 0.5, 0) in the reciprocal axes of the cell that is given, where a distortion would double the primitive cell, the phonons are merely interpolated, so an instability there could be missed."]}, "run_times": {"this_property": ["r²SCAN single point, 2 runs (6 atoms): 4 s (128 k-points) and 7 s (1,210 k-points) on 4 vCPUs (AMD EPYC).", "r²SCAN relaxation (6 atoms, 512 k-points, 3 steps): 9 s on 4 vCPUs (AMD EPYC).", "r²SCAN DFPT electron–phonon coupling with its ground state, Boltzmann resistivity and Eliashberg equations (6 atoms, 486 k-points, 18-point q-mesh, 9,216-point fine k- and q-mesh): 16 min on 60 vCPUs (AMD EPYC).", "Together these used 16 vCPU-hours."]}}